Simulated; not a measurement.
{"formula": "TlBrO4", "space_group": "Pnma", "property": "relaxed structure and formation energy", "method": {"name": "r²SCAN", "program": "our DFT code", "known_error": "On oxides and halides in our tests, it missed measured formation enthalpies by 0.07 eV per atom and volumes by 1% on average. Its competing phases and elements may have used any of our builds. Put on one zero, their energies agreed within 0.13 meV per atom in nine of ten, but about one magnetic run in fifty ended in another state."}, "notes": ["A learned potential took the relaxation's first steps, and DFT finished it. No distortion of lower symmetry was looked for, except any that an order of spins or orbitals brings, so the crystal may be unstable against one.", "The values with spin–orbit coupling rest on a further run, with no atom moved. All the others leave it out. In our tests on six compounds, our DFT code and VASP differed by 0.01 eV per atom on average in the coupling's effect on the formation energy.", "The hull is built from a list of measured and predicted phases of these elements, in the same method. Most of those were relaxed by a learned potential and then loosely by DFT, which in a few left the potential's cell as it was.", "Without spin–orbit coupling, which lowers free atoms of Tl, Pb, Bi and Po, the cohesive energy is too high.", "A label such as O1 counts that element's sites, in the structure's order.", "The formation energy is relative to hcp Tl, solid Br₂ and O₂ molecules.", "Our list of phases has no other structure of this formula, so none was compared.", "The gap in r²SCAN is typically 20 to 30% too narrow, by our tests."], "structure": {"cell": {"a": 9.224, "b": 6.049, "c": 7.655}, "sites": [["Tl", "4c", 0.1764, 0.25, 0.1662], ["Br", "4c", 0.0744, 0.25, 0.6842], ["O", "4c", 0.2127, 0.25, 0.5528], ["O", "4c", 0.4239, 0.25, 0.925], ["O", "8d", 0.0823, 0.0318, 0.8089]], "relaxed_in": "r²SCAN", "before_relaxation": {"source": "a calculated one from the Open Quantum Materials Database", "space_group": "Pnma", "cell": {"a": 9.052, "b": 6.002, "c": 7.545}, "sites": [["Tl", "4c", 0.1755, 0.25, 0.1666], ["Br", "4c", 0.0746, 0.25, 0.6855], ["O", "4c", 0.2188, 0.25, 0.5517], ["O", "4c", 0.4191, 0.25, 0.9279], ["O", "8d", 0.0825, 0.0269, 0.8146]]}}, "values": {"formation_energy_eV_per_atom": -0.027, "energy_above_hull_meV_per_atom": 342, "cohesive_energy_eV_per_atom": 2.49, "band_gap_eV": 3.8, "gap_is_direct": false, "least_direct_gap_eV": 3.93, "density_g_per_cm3": 5.42, "volume_Å3_per_atom": 17.8, "magnetic_order": "none", "formation_energy_with_spin_orbit_eV_per_atom": 0.009, "band_gap_with_spin_orbit_eV": 3.76, "least_direct_gap_with_spin_orbit_eV": 3.89, "dimensions_of_bonding": 3, "is_polar": false, "nearest_neighbours_Å": {"Br–O": 1.62, "Tl–O": 2.94}, "neighbours": {"Tl": "10 O at 2.94 to 3.31 Å [2 more O at 3.73 Å]", "Br": "4 O (2 at 1.62 and 2 at 1.63 Å) [BrO₄ tetrahedron]", "O1": "1 Br at 1.62 Å and 3 Tl (1 at 2.98 and 2 at 3.31 Å)", "O2": "1 Br at 1.62 Å and 1 Tl at 2.94 Å (Br–O–Tl 172°)", "O3": "1 Br at 1.63 Å and 3 Tl (1 at 2.94, 1 at 3.01 and 1 at 3.16 Å)"}, "lowest_mixture_of_other_formulas": [{"formula": "O2", "space_group": "C2/m", "share_of_atoms": 0.5, "formation_energy_eV_per_atom": -0.028, "structure_is_from": "the Materials Project"}, {"formula": "TlOBr", "space_group": "Pmmn", "share_of_atoms": 0.5, "formation_energy_eV_per_atom": -0.709, "structure_is_by_analogy": true}], "energy_above_that_mixture_meV_per_atom": 342}, "notes_on_the_results": {"notes": ["Through its 10 O, Tl shares edges with 8 Tl and 3 Br, and corners with 2 Tl and 4 Br. Through its 4 O, Br shares edges with 3 Tl, and corners with 4 Tl.", "No moments survive from a start with parallel spins.", "The band gap is indirect, from Γ to a point near k = (0.33, 0, 0). At their nearest, the two edges' k-points lie 0.23 Å⁻¹ apart. The least direct gap lies at a point near k = (0.17, 0, 0). Here k is in the reciprocal axes of the conventional cell."]}, "run_times": {"relaxation_and_ground_state": ["The learned potential PET-MAD, first guess at the structure, which DFT may not use (24 atoms): 20 s on 4 vCPUs (AMD EPYC).", "Our DFT code, r²SCAN single point, 2 runs (24 atoms): 13 s (16 k-points) and 20 s (24 k-points, spin-polarised) on 4 vCPUs (AMD EPYC).", "Our DFT code, r²SCAN relaxation, 2 runs (24 atoms): 12 s (96 k-points, 2 steps) and 14 s (24 k-points, 7 steps) on 16 vCPUs (AMD EPYC).", "Our DFT code, r²SCAN single point with band energies, 2 runs (24 atoms, 24 k-points): 10 s (bands at 23 k-points) and 13 s (bands at 58 k-points) on 16 vCPUs (AMD EPYC).", "Our DFT code, r²SCAN+SOC single point with band energies (24 atoms, 16 k-points, bands at 15 k-points): 19 s on 16 vCPUs (AMD EPYC).", "Together these used 22 vCPU-minutes."]}}